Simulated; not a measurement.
{"formula": "Si", "space_group": "P6_3/mmc", "property": "electric field gradients and quadrupole couplings", "method": {"name": "r²SCAN", "program": "dft", "known_error": "In our tests on 74 crystals, 83 quadrupole couplings of various elements lay typically 10% from the measured ones, and within 25% four times in five, though small ones can be far off."}, "notes": ["The gradients are for atoms at rest. Vzz is the tensor's principal value of largest size. A site's number counts its element's sites in the structure's order.", "The remaining notes are on the crystal's structure and ground state.", "A crystal with this formula and space group has been made, but this one began from another, predicted structure, and needn't have the same arrangement of atoms.", "The gap in r²SCAN is typically 20 to 30% too narrow, by our tests."], "caution": "Some of these results are doubtful; see the notes after them.", "values": {"sites": {"Si1": {"Vzz_1e21_V_per_m2": -0.2, "asymmetry": 0.0, "Vzz_axis": "along c (towards a neighbouring Si)"}, "Si2": {"Vzz_1e21_V_per_m2": -0.062, "asymmetry": 0.0, "Vzz_axis": "along c (towards a neighbouring Si)"}, "Si3": {"Vzz_1e21_V_per_m2": -0.79, "asymmetry": 0.5, "Vzz_axis": "at right angles to c"}, "Si4": {"Vzz_1e21_V_per_m2": 0.34, "asymmetry": 0.98}, "Si5": {"Vzz_1e21_V_per_m2": -0.38, "asymmetry": 0.62, "Vzz_axis": "towards a neighbouring Si"}, "Si6": {"Vzz_1e21_V_per_m2": 0.55, "asymmetry": 0.43, "Vzz_axis": "at 61° to its shortest bond (to Si)"}, "Si7": {"Vzz_1e21_V_per_m2": 0.72, "asymmetry": 0.42, "Vzz_axis": "at 85° to its shortest bond (to Si)"}}}, "structure": {"cell": {"a": 10.374, "c": 16.983}, "sites": [["Si", "4e", 0, 0, 0.1817], ["Si", "4f", "1/3", "2/3", 0.1804], ["Si", "6h", 0.5348, 0.0696, 0.25], ["Si", "6h", 0.7977, 0.5954, 0.25], ["Si", "12k", 0.1235, 0.247, 0.6386], ["Si", "12k", 0.4579, 0.9158, 0.1353], ["Si", "24l", 0.0499, 0.3306, 0.0645]], "relaxed_in": "r²SCAN", "starting_structure": "a calculated one from the Alexandria database"}, "ground_state": {"method": "r²SCAN", "program": "dft", "energy_above_hull_meV_per_atom": 85, "magnetic_order": "none"}, "notes_on_the_results": {"notes": ["By Löwdin's projections, Si3's p orbital along the axis of Vzz holds 0.93 electrons, and the two across it 0.92 each on average; Si6's p orbital along the axis of Vzz holds 0.92 electrons, and the two across it 0.93 each on average; Si7's p orbital along the axis of Vzz holds 0.92 electrons, and the two across it 0.93 each on average. These counts move charge from anions to cations, so they compare only between sites with like neighbours, and to about 0.03 electron. In our tests an imbalance of under 0.2 electron followed the gradient poorly.", "Where the asymmetry is near 1, Vzz's sign and axis say little.", "The remaining notes are on the crystal's structure and ground state.", "Another structure of this formula, a measured one (COD 4104917) in space group Fd-3m, lies 85 meV per atom below the crystal."]}, "run_times": {"this_property": ["r²SCAN single point with electric field gradients (68 atoms, 48 k-points): 19 s on 16 vCPUs (AMD EPYC).", "r²SCAN single point (68 atoms, 48 k-points): 31 s on 16 vCPUs (AMD EPYC).", "Together these used 13 vCPU-minutes."]}}